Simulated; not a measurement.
{"formula": "La3ZnGa2", "space_group": "P4/mmm", "property": "electric field gradients and quadrupole couplings", "method": {"name": "r²SCAN", "program": "dft", "known_error": "In our tests on 74 crystals, 83 quadrupole couplings of various elements lay typically 10% from the measured ones, and within 25% four times in five, though small ones can be far off."}, "notes": ["The gradients are for atoms at rest. Vzz is the tensor's principal value of largest size. A coupling is the size of eQVzz/h, for the isotope's tabulated quadrupole moment Q (Stone, IAEA, INDC(NDS)-0833, 2021). A site's number counts its element's sites in the structure's order."], "caution": "Some of these results are doubtful; see the notes after them.", "structure": {"cell": {"a": 3.735, "c": 11.516}, "sites": [["La", "1a", 0, 0, 0], ["La", "2g", 0, 0, 0.3327], ["Zn", "1d", 0.5, 0.5, 0.5], ["Ga", "2h", 0.5, 0.5, 0.1717]], "relaxed_in": "r²SCAN", "starting_structure": "a calculated one from the Alexandria database"}, "values": {"sites": {"La1": {"Vzz_1e21_V_per_m2": -4.56, "asymmetry": 0.0, "isotope": "139La", "quadrupole_coupling_size_MHz": 22.7, "highest_NQR_line_MHz": 4.87}, "La2": {"Vzz_1e21_V_per_m2": -1.66, "asymmetry": 0.0, "isotope": "139La", "quadrupole_coupling_size_MHz": 8.28, "highest_NQR_line_MHz": 1.77}, "Zn": {"Vzz_1e21_V_per_m2": 1.24, "asymmetry": 0.0, "isotope": "67Zn", "quadrupole_coupling_size_MHz": 3.67, "highest_NQR_line_MHz": 1.1}, "Ga": {"Vzz_1e21_V_per_m2": -3.06, "asymmetry": 0.0, "Vzz_axis": "along c", "isotope": "69Ga", "quadrupole_coupling_size_MHz": 12.6, "highest_NQR_line_MHz": 6.32}}}, "ground_state": {"method": "r²SCAN", "program": "dft", "energy_above_hull_meV_per_atom": 50, "magnetic_order": "none"}, "notes_on_the_results": {"notes": ["By Löwdin's projections, Ga's p orbital along the axis of Vzz holds 0.80 electrons, and the two across it 0.69 each on average. These counts move charge from anions to cations, so they compare only between sites with like neighbours, and to about 0.03 electron. In our tests an imbalance of under 0.2 electron followed the gradient poorly.", "At La1, La2 and Zn, a coarser mesh of k-points may change the gradient by up to a quarter, or by 0.04 × 10²¹ V/m² where it is small.", "The remaining notes are on the crystal's structure and ground state.", "Another structure of this formula, one from Alexandria in space group P-3m1, lies 8 meV per atom below the crystal."]}, "run_times": {"this_property": ["r²SCAN single point with electric field gradients (6 atoms, 2,420 k-points): 13 s on 16 vCPUs (AMD EPYC).", "r²SCAN single point with electric field gradients (6 atoms, 1,152 k-points): 20 s on 4 vCPUs (AMD EPYC).", "r²SCAN single point (6 atoms, 588 k-points): 18 s on 4 vCPUs (AMD EPYC).", "Together these used 6.0 vCPU-minutes."]}}